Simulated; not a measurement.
{"material": "amorphous SiO₂/largely crystalline HfO₂ with an oxide layer of 50% Ge and 50% Tl", "family": "dipole layers between amorphous silica and largely crystalline hafnia", "design": {"dopant": "Tl", "codopant": "Ge", "share": 50}, "added_cations_1e14_per_cm2": {"Ge": 3.63, "Tl": 3.63}, "method": "Learned potentials made this structure. NEP89 quenched the two films, and PET-MAD relaxed them, and then, with every mass set to 25 u, melted the middle of the stack at 5000 K, held it at 3200 K for 4.5 ps, cooled it to 1400 K in 9 ps and then to 100 K, and relaxed it. r²SCAN at 500 eV (PAW, Γ point, dipole correction) then relaxed it for up to 12 steps, towards 0.12 eV/Å. Atoms tagged 0 stayed where the potentials put them, and those tagged 2 moved as one body. The undoped stacks' and crystalline oxides' values were calculated beforehand in the DFT code, with the same PAW files. A threshold shift is the vacuum step of a blank, which is the same stack with a layer of HfO₂, less this stack's.", "check_against_measurements": "This method missed its check: for six elements, differences between mean shifts were 0.32 V off, where 0.25 was allowed and predicting no change gives 0.44. That supports a large change's direction, and not its size. The other quantities are unchecked. No measured shift was compared for Ge. No measured shift was compared for Tl.", "limits": "There is no silicon channel, gate metal or fixed charge, and the layer was put at the interface by hand. The potentials have no explicit long-range electrostatics. PET-MAD's energies favour large dipoles more than r²SCAN's do, so it probably exaggerates differences between layers. The slab's free faces can set its gap. The melt's height is fixed by an assumed volume for each oxide, which the added thickness mostly repeats.", "note": "This is one small glass. Its step scatters from glass to glass by 0.6 to 1.2 V, depending on the layer, so only the mean of many is a prediction. A state's shares are as the DFT code divides it among the atoms, and another division would give other shares.", "zero_of_the_shifts": "The blank only adds HfO₂ to HfO₂, which should shift nothing, yet its vacuum step lies 0.26 ± 0.05 V from that of the stack with no layer, for an unknown cause. So the zero of these shifts is unsure by about that much, and those from the blank were mostly more negative than the measured ones.", "threshold_shift_of_all_cells_V": {"mean": -0.809, "standard_error": 0.084, "cells": 128, "mean_from_the_stack_with_no_layer": -0.544}, "r2SCAN": {"vacuum_step_hafnia_less_silica_eV": 0.832, "slab_gap_eV": 3.295, "highest_filled_state_shares": {"Si": 0.0, "O": 0.95, "Hf": 0.05, "Tl": 0.0, "Ge": 0.0}, "lowest_empty_state_shares": {"Si": 0.3, "O": 0.68, "Hf": 0.0, "Tl": 0.01, "Ge": 0.0}, "threshold_shift_V": -2.854, "largest_force_left_eV_per_angstrom": 0.109, "dopants": {"Ge": {"effective_coordination_number": 3.97, "oxygen_bond_angstrom": 1.762, "share_of_its_oxygens_on_Si": 0.0, "share_of_its_oxygens_on_Hf": 0.58}, "Tl": {"effective_coordination_number": 2.91, "oxygen_bond_angstrom": 2.503, "share_of_its_oxygens_on_Si": 0.0, "share_of_its_oxygens_on_Hf": 0.83}}, "Si_O_Si_bridges": 48, "oxygens_on_one_Si": 0, "O_O_bonds": 0}, "structure_from_the_learned_potentials": {"cell_angstrom": [10.5, 10.5, 29.0], "elements": "Si O Si O Si O Si Si O O O Si O Si O O O Si O O O O Si O Si O O O O Si O O O O O O Si Si Si Si Si O O O O O Si O O O O O O O O O Si O O O Si Si O O O Si O Si O O Si Si O O Hf Hf O O Hf O Hf O O O O Hf Hf O Hf O Hf O O Hf O O O O O Hf O Hf O O O O Hf O O O O Hf O O Hf O O Hf Hf O O Hf O Hf Hf O Hf O O O Hf O O O Hf O O O O O O Hf Hf O Tl Tl Tl Ge Tl O O Ge Ge O O Ge O O O O O O", "tags": "010100001111110111111101100110010010111010000111100000100001010011010010121221122121122112221112211121211111221211112211122212121221221222121222111111111111111111", "positions_angstrom": [[3.743, 9.258, 7.188], [4.814, 4.125, 10.706], [0.996, 9.025, 6.347], [3.526, 1.872, 10.607], [5.669, 6.847, 7.354], [3.729, 0.395, 7.402], [1.188, 6.043, 6.027], [9.689, 3.949, 5.796], [8.373, 9.24, 12.642], [4.2, 9.995, 18.349], [6.43, 2.472, 11.817], [8.714, 1.261, 9.244], [1.18, 7.548, 10.008], [1.524, 4.404, 10.71], [6.398, 7.084, 8.779], [7.861, 6.651, 12.946], [3.961, 2.955, 12.915], [7.383, 5.268, 12.268], [0.142, 4.636, 9.912], [8.92, 0.028, 10.305], [5.958, 4.846, 12.902], [1.537, 3.128, 11.739], [3.985, 4.706, 6.149], [8.628, 1.362, 12.588], [2.816, 2.161, 12.051], [5.349, 4.508, 5.223], [6.988, 3.467, 7.056], [8.649, 2.552, 10.247], [2.436, 0.691, 12.597], [10.188, 5.199, 8.461], [9.614, 4.097, 7.423], [0.151, 10.225, 12.319], [8.946, 6.193, 8.746], [3.477, 3.138, 6.387], [1.838, 5.714, 11.65], [4.702, 2.614, 8.469], [5.274, 3.581, 12.171], [8.701, 7.747, 12.103], [3.933, 3.195, 9.735], [4.295, 1.884, 7.084], [8.058, 2.634, 11.769], [2.595, 9.152, 6.039], [4.532, 5.652, 7.399], [8.241, 4.316, 5.09], [0.747, 9.041, 7.957], [2.583, 4.07, 9.505], [1.235, 7.21, 11.589], [8.178, 7.822, 10.578], [10.246, 7.29, 12.217], [8.18, 1.117, 6.052], [0.695, 7.567, 5.68], [9.844, 1.242, 8.062], [0.072, 10.287, 5.858], [0.232, 5.026, 5.21], [1.778, 10.067, 10.246], [2.716, 5.594, 5.623], [6.854, 4.629, 5.905], [5.634, 1.477, 6.272], [7.288, 1.22, 8.463], [6.2, 2.662, 14.786], [9.772, 1.103, 6.41], [9.131, 10.492, 11.925], [5.046, 8.304, 6.851], [3.22, 8.6, 8.581], [7.251, 5.442, 10.66], [7.679, 6.612, 9.628], [6.85, 6.189, 6.415], [1.736, 8.823, 9.194], [0.929, 5.877, 7.638], [10.278, 2.436, 5.612], [1.66, 9.98, 11.862], [7.044, 1.832, 6.967], [1.745, 1.453, 19.708], [3.049, 3.064, 21.897], [5.552, 1.151, 18.426], [1.801, 6.556, 23.483], [5.904, 4.811, 23.907], [9.433, 9.954, 18.256], [2.813, 10.118, 19.78], [0.654, 4.807, 23.91], [1.801, 3.058, 23.483], [4.203, 1.294, 20.215], [8.299, 3.058, 21.897], [5.633, 0.602, 16.437], [9.454, 1.171, 20.227], [9.712, 8.306, 22.379], [7.051, 3.059, 23.484], [2.083, 8.446, 12.287], [3.061, 3.137, 19.69], [0.656, 8.307, 23.904], [4.463, 8.31, 22.379], [5.578, 10.06, 22.094], [4.233, 4.891, 20.115], [5.325, 5.049, 17.98], [10.169, 4.786, 16.638], [0.656, 1.309, 23.906], [8.298, 6.562, 21.897], [6.759, 9.853, 18.273], [9.392, 6.656, 18.382], [5.462, 8.326, 18.757], [3.097, 4.812, 23.855], [7.935, 6.452, 19.762], [0.327, 6.555, 22.094], [1.393, 6.657, 18.268], [4.171, 8.309, 20.308], [1.683, 8.345, 20.151], [8.072, 9.999, 19.821], [6.902, 8.236, 20.2], [0.329, 3.059, 22.093], [3.047, 10.058, 21.896], [7.325, 2.304, 17.645], [9.714, 4.807, 22.38], [4.662, 3.018, 18.333], [6.942, 4.619, 19.452], [0.162, 1.145, 18.488], [1.709, 4.755, 20.006], [8.348, 1.312, 23.855], [1.8, 10.057, 23.48], [0.257, 8.297, 18.755], [4.034, 4.744, 16.366], [9.448, 8.354, 20.293], [9.714, 1.309, 22.379], [5.905, 1.309, 23.909], [7.049, 6.559, 23.482], [8.142, 2.994, 19.708], [3.098, 8.309, 23.854], [2.819, 6.544, 19.782], [3.097, 1.31, 23.848], [6.635, 6.776, 18.127], [8.345, 4.81, 23.852], [4.463, 4.81, 22.38], [9.382, 4.863, 20.248], [8.348, 8.309, 23.855], [8.297, 10.06, 21.898], [0.223, 4.938, 18.592], [5.577, 3.059, 22.095], [3.048, 6.559, 21.897], [5.906, 8.312, 23.906], [3.428, 1.96, 15.677], [0.325, 10.058, 22.093], [4.893, 0.27, 13.75], [4.465, 1.309, 22.378], [7.051, 10.059, 23.484], [5.577, 6.561, 22.092], [8.394, 6.58, 16.037], [2.044, 10.289, 15.654], [5.466, 10.165, 11.656], [2.808, 3.554, 16.221], [7.918, 10.196, 15.966], [8.444, 4.048, 12.448], [1.431, 9.935, 18.176], [7.31, 3.16, 16.076], [5.002, 1.379, 15.034], [8.821, 2.994, 15.164], [6.94, 1.319, 19.94], [10.427, 3.234, 15.877], [9.806, 3.034, 18.557], [0.256, 1.599, 16.499], [1.99, 3.49, 17.823], [6.836, 4.759, 16.543], [1.453, 3.618, 15.039], [4.151, 6.751, 18.25]]}, "structure_after_r2SCAN": {"cell_angstrom": [10.5, 10.5, 29.0], "elements": "Si O Si O Si O Si Si O O O Si O Si O O O Si O O O O Si O Si O O O O Si O O O O O O Si Si Si Si Si O O O O O Si O O O O O O O O O Si O O O Si Si O O O Si O Si O O Si Si O O Hf Hf O O Hf O Hf O O O O Hf Hf O Hf O Hf O O Hf O O O O O Hf O Hf O O O O Hf O O O O Hf O O Hf O O Hf Hf O O Hf O Hf Hf O Hf O O O Hf O O O Hf O O O O O O Hf Hf O Tl Tl Tl Ge Tl O O Ge Ge O O Ge O O O O O O", "tags": "010100001111110111111101100110010010111010000111100000100001010011010010121221122121122112221112211121211111221211112211122212121221221222121222111111111111111111", "positions_angstrom": [[3.743, 9.258, 7.188], [4.916, 4.03, 10.743], [0.996, 9.025, 6.347], [3.558, 1.827, 10.621], [5.669, 6.847, 7.354], [3.729, 0.395, 7.402], [1.188, 6.043, 6.027], [9.689, 3.949, 5.796], [8.401, 9.28, 12.626], [4.838, 9.229, 18.624], [6.543, 2.41, 11.906], [8.717, 1.277, 9.256], [1.193, 7.518, 10.001], [1.554, 4.361, 10.734], [6.398, 7.084, 8.779], [7.847, 6.689, 12.965], [4.064, 2.837, 12.95], [7.407, 5.282, 12.311], [0.189, 4.598, 9.887], [8.963, 0.057, 10.314], [6.014, 4.77, 12.955], [1.61, 3.082, 11.766], [3.985, 4.706, 6.149], [8.829, 1.424, 12.571], [2.889, 2.098, 12.091], [5.349, 4.508, 5.223], [6.988, 3.467, 7.056], [8.656, 2.586, 10.229], [2.55, 0.609, 12.618], [10.188, 5.199, 8.461], [9.614, 4.097, 7.423], [0.216, 10.178, 12.319], [8.946, 6.193, 8.746], [3.477, 3.138, 6.387], [1.819, 5.679, 11.671], [4.702, 2.614, 8.469], [5.358, 3.488, 12.216], [8.701, 7.771, 12.113], [3.979, 3.152, 9.781], [4.295, 1.884, 7.084], [8.151, 2.652, 11.79], [2.595, 9.152, 6.039], [4.532, 5.652, 7.399], [8.241, 4.316, 5.09], [0.747, 9.041, 7.957], [2.656, 4.071, 9.562], [1.235, 7.181, 11.59], [8.187, 7.838, 10.579], [10.241, 7.286, 12.199], [8.18, 1.117, 6.052], [0.695, 7.567, 5.68], [9.844, 1.242, 8.062], [0.072, 10.287, 5.858], [0.232, 5.026, 5.21], [1.805, 10.038, 10.262], [2.716, 5.594, 5.623], [6.854, 4.629, 5.905], [5.634, 1.477, 6.272], [7.288, 1.22, 8.463], [6.751, 1.966, 15.033], [9.772, 1.103, 6.41], [9.211, 10.515, 11.937], [5.046, 8.304, 6.851], [3.22, 8.6, 8.581], [7.248, 5.472, 10.698], [7.682, 6.619, 9.647], [6.85, 6.189, 6.415], [1.736, 8.809, 9.204], [0.929, 5.877, 7.638], [10.278, 2.436, 5.612], [1.725, 9.933, 11.884], [7.044, 1.832, 6.967], [2.379, 0.693, 19.994], [3.672, 2.295, 22.192], [6.174, 0.382, 18.671], [2.424, 5.787, 23.778], [6.527, 4.042, 24.202], [10.066, 9.195, 18.547], [3.456, 9.353, 20.068], [1.277, 4.038, 24.205], [2.424, 2.289, 23.778], [4.838, 0.52, 20.49], [8.922, 2.289, 22.192], [6.225, -0.187, 16.635], [10.082, 0.393, 20.522], [10.336, 7.537, 22.674], [7.674, 2.29, 23.779], [2.124, 8.386, 12.276], [3.694, 2.366, 19.993], [1.279, 7.538, 24.199], [5.086, 7.541, 22.674], [6.201, 9.291, 22.389], [4.865, 4.122, 20.394], [5.955, 4.287, 18.275], [10.765, 3.997, 16.953], [1.279, 0.54, 24.201], [8.921, 5.792, 22.192], [7.397, 9.092, 18.53], [10.025, 5.896, 18.653], [6.098, 7.56, 19.045], [3.72, 4.043, 24.15], [8.582, 5.703, 20.049], [0.95, 5.786, 22.389], [2.027, 5.876, 18.58], [4.801, 7.552, 20.59], [2.311, 7.583, 20.445], [8.698, 9.239, 20.113], [7.529, 7.485, 20.482], [0.952, 2.29, 22.388], [3.67, 9.289, 22.191], [7.942, 1.496, 17.847], [10.336, 4.037, 22.675], [5.287, 2.254, 18.612], [7.58, 3.848, 19.728], [0.791, 0.384, 18.794], [2.339, 3.981, 20.318], [8.971, 0.543, 24.15], [2.423, 9.288, 23.776], [0.9, 7.53, 19.055], [4.62, 4.014, 16.663], [10.071, 7.576, 20.574], [10.337, 0.54, 22.674], [6.528, 0.54, 24.204], [7.672, 5.79, 23.777], [8.766, 2.233, 20.029], [3.721, 7.54, 24.149], [3.453, 5.776, 20.084], [3.72, 0.541, 24.144], [7.282, 6.009, 18.418], [8.968, 4.041, 24.147], [5.086, 4.041, 22.675], [10.007, 4.108, 20.542], [8.972, 7.54, 24.15], [8.92, 9.291, 22.193], [0.854, 4.162, 18.905], [6.2, 2.29, 22.39], [3.671, 5.79, 22.192], [6.529, 7.542, 24.201], [4.01, 1.239, 16.078], [0.948, 9.289, 22.388], [5.118, -0.21, 13.95], [5.088, 0.54, 22.673], [7.674, 9.29, 23.779], [6.2, 5.792, 22.387], [9.049, 5.754, 16.304], [2.637, 9.584, 15.899], [5.473, 9.786, 11.85], [3.38, 2.838, 16.539], [8.608, 9.507, 16.311], [8.509, 4.088, 12.448], [2.071, 9.173, 18.462], [7.903, 2.4, 16.316], [5.545, 0.709, 15.328], [9.422, 2.262, 15.394], [7.562, 0.561, 20.186], [11.01, 2.464, 16.161], [10.414, 2.26, 18.873], [0.835, 0.834, 16.787], [2.572, 2.739, 18.131], [7.439, 3.993, 16.814], [2.04, 2.868, 15.324], [4.79, 5.985, 18.553]]}, "run_times": ["melt and quench of 2 cells with the learned potential PET-MAD, 64 runs (162 atoms): 2,270 to 5,699 s each on 4 vCPUs (AMD EPYC, Intel Xeon).", "r²SCAN relaxation, 128 runs (162 atoms): 89 to 699 s each on 16 vCPUs (AMD EPYC, Intel Xeon).", "HSE06 single point, 4 runs (162 atoms): 408 to 1,136 s each on 16 vCPUs (AMD EPYC, Intel Xeon)."]}